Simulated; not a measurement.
{"formula": "CuFeS2", "space_group": "I-42d", "property": "the optical frequencies, with the atoms that move in each", "method": {"name": "lattice dynamics at Γ, starting from the crystal as relaxed in r²SCAN+D3", "program": "our DFT code", "run_in": "r²SCAN+D3", "as_run": ["Our DFT code calculated the vibrations at Γ from displacements in r²SCAN+D3, for the relaxed crystal, in its magnetic order."], "in_general": "The harmonic frequencies at the zone centre of the primitive cell are calculated in the ground state's own method and magnetic order, for a metal or an insulator. They leave out the longitudinal shift, anharmonicity and the rest of the zone, so they can't show that a crystal is stable. Against 15 or more crystals' measurements, r²SCAN's and HSE06's highest frequency was typically 2 or 3% off, more if soft. Our DFT code gives the force constants, or VASP the forces on displaced atoms, from which our own scripts take them. The scripts impose the crystal's symmetry and the acoustic sum rule, and find the modes."}, "notes": ["Our DFT code calculated the vibrations at Γ from displacements in r²SCAN+D3, for the relaxed crystal, in its magnetic order."], "caution": "Some of these results are doubtful; see the notes after them.", "structure": {"cell": {"a": 5.232, "c": 10.329}, "sites": [["Cu", "4a", 0, 0, 0], ["Fe", "4b", 0, 0, 0.5], ["S", "8d", 0.2544, 0.25, 0.125]], "relaxed_in": "r²SCAN+D3", "starting_structure": "a measured one from the Crystallography Open Database"}, "values": {"lowest_optical_vibration_at_Γ_in_cm⁻¹": 82, "highest_vibration_at_Γ_without_the_longitudinal_shift_in_cm⁻¹": 371}, "notes_on_the_results": {"notes": ["Optical vibrations at Γ in cm⁻¹, each with the element that has the largest share of its kinetic energy: 82 (×2, 72% Cu), 96 (44% Cu), 98 (61% Cu), 108 (×2, 53% Fe), 188 (×2, 50% Cu), 200 (51% Fe), 276 (74% S), 280 (×2, 76% S), 299 (100% S), 308 (100% S), 332 (×2, 62% S), 344 (100% S), 353 (72% S), 361 (×2, 68% S), 371 (72% S). In a polar crystal these are the transverse frequencies.", "Each element's frequency in cm⁻¹, if one of its atoms moved in every primitive cell, all in step, with the other atoms held, as a root mean square over sites and directions: Cu 148, Fe 226 and S 290. The root mean square of all the frequencies at Γ, with the three acoustic ones as zero, is 245 cm⁻¹."], "on_the_method": {"caveats": ["D3's coefficients change steeply with this crystal's size, which may have given it a false cell, energy, modulus or magnetic order."]}}, "run_times": {"this_calculation": ["Our DFT code, r²SCAN+D3 finite-difference Γ-point phonons with their ground state (8 atoms, 245 k-points, spin-polarised): 6.5 min on 16 vCPUs (Intel Xeon)."]}}